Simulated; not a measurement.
{"formula": "Mg2Pb", "space_group": "Fm-3m", "property": "the elastic constants, and the bulk, shear and Young's moduli, in a hybrid", "method": {"name": "small strains in a hybrid, starting from the crystal as relaxed in r²SCAN0", "program": "dft", "run_in": "r²SCAN0", "as_run": ["The DFT code strained the relaxed crystal in r²SCAN0. Its stresses are corrected for a coarse k-mesh by runs of r²SCAN."], "in_general": "The crystal is strained slightly along each independent direction, in the hybrid that relaxed it and its own magnetic order. Each cell's atoms are relaxed on a coarse k-mesh, and r²SCAN's change of stress on a fine one corrects for that, except in a magnetic or correlated insulator, or where a strain nearly closes r²SCAN's gap. The moduli are Hill's means at 0 K. The DFT code relaxes the crystal and each strained cell's atoms, and gives the stresses. Our own scripts combine them and fit the constants."}, "notes": ["The DFT code strained the relaxed crystal in r²SCAN0. Its stresses are corrected for a coarse k-mesh by runs of r²SCAN."], "structure": {"cell": {"a": 6.792}, "sites": [["Mg", "8c", 0.25, 0.25, 0.25], ["Pb", "4a", 0, 0, 0]], "relaxed_in": "r²SCAN0", "starting_structure": "a measured one from the Crystallography Open Database"}, "values": {"bulk_modulus_in_GPa": 45, "shear_modulus_in_GPa": 36, "Young's_modulus_in_GPa": 86}, "notes_on_the_results": {"notes": ["Elastic constants in GPa (atoms relaxed under strains of about 1%): C₁₁ = 87.6, C₁₂ = 24.0, C₄₄ = 40.0.", "A polycrystal, by Hill's mean: bulk modulus 45.2 GPa, shear modulus 36.5 GPa, Young's modulus 86.2 GPa, Poisson's ratio 0.18.", "Held at the hybrid's lattice and not its own, and with its atoms relaxed, r²SCAN gives a bulk modulus of 45.2 GPa and a shear modulus of 34.0 GPa."]}, "run_times": {"this_calculation": ["r²SCAN relaxation in a fixed cell for the elastic constants (3 atoms, 15×15×15 k-mesh, 1 step): 4 s on 4 vCPUs (AMD EPYC).", "r²SCAN relaxation in a fixed cell for the elastic constants, 2 runs (3 atoms, 15×15×15 k-mesh): 10 s (3 steps) and 17 s (2 steps) on 16 vCPUs (AMD EPYC).", "r²SCAN0 relaxation in a fixed cell for the elastic constants, 2 runs (3 atoms, 5×5×5 k-mesh, 2 steps): 20 to 46 s each on 16 vCPUs (AMD EPYC).", "r²SCAN single point for the elastic constants, 4 runs (3 atoms): from 1 s (5×5×5 k-mesh) to 17 s (15×15×15 k-mesh) on 4 vCPUs, summing to 30 s.", "Together these used 27 vCPU-minutes."]}}